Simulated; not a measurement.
{"formula": "La5Pt2Bi", "space_group": "I4/mcm", "property": "Bader charges", "method": {"name": "r²SCAN, with Bader's analysis of the density", "program": "our DFT code", "known_error": "In our tests on over 100 crystals, our DFT code's and VASP's mean charges of an element differed by 0.01 e in the median, and by about 0.3 e at most, in perchlorates, where our DFT code's match a calculation with all the electrons."}, "notes": ["Sites are numbered by element in the order of the structure's list, and are given only where an element's atoms differ by 0.05 e or more.", "A Bader charge is not an oxidation state: in a salt it's usually smaller, and in an alloy it also counts how the atoms share the space.", "Our own script averages the atoms' charges, and gives any maximum of the density on a bond between two like atoms of a non-metal or metalloid to those atoms.", "Electrons between the atoms, as in an electride, count as an atom's unless the density has a maximum there.", "The values leave out spin–orbit coupling."], "caution": "The crystal's structure or ground state is in some doubt; see the notes after the results.", "structure": {"cell": {"a": 8.305, "c": 14.155}, "sites": [["La", "4c", 0, 0, 0], ["La", "16l", 0.1548, 0.6548, 0.1351], ["Pt", "8h", 0.3561, 0.8561, 0], ["Bi", "4a", 0, 0, 0.25]], "relaxed_in": "r²SCAN", "starting_structure": "a calculated one from the Alexandria database"}, "values": {"mean_charges_e": {"La": 1.21, "Pt": -2.13, "Bi": -1.78}, "charges_of_unlike_sites_e": {"La1": 1.27, "La2": 1.19}, "mean_basin_volumes_Å3": {"La": 26.4, "Pt": 33.5, "Bi": 45.0}}, "ground_state": {"method": "r²SCAN", "program": "our DFT code", "energy_above_hull_meV_per_atom": 23, "magnetic_order": "ferromagnetic"}, "notes_on_the_results": {"notes": ["The remaining notes are on the crystal's structure and ground state.", "DFT often gives a metal weak moments that the real one lacks, so this one's may not be real."]}, "run_times": {"this_property": ["Our DFT code, r²SCAN single point with Bader charges (16 atoms, 200 k-points, spin-polarised): 32 s on 16 vCPUs (AMD EPYC)."]}}